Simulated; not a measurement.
{"material": "amorphous SiO₂/largely crystalline HfO₂ with an oxide layer of 75% Ge and 25% Th", "family": "dipole layers between amorphous silica and largely crystalline hafnia", "design": {"dopant": "Ge", "codopant": "Th", "share": 25}, "added_cations_1e14_per_cm2": {"Ge": 5.44, "Th": 1.81}, "method": "Learned potentials made this structure. NEP89 quenched the two films, and PET-MAD relaxed them, and then, with every mass set to 25 u, melted the middle of the stack at 5000 K, held it at 3200 K for 4.5 ps, cooled it to 1400 K in 9 ps and then to 100 K, and relaxed it. r²SCAN at 500 eV (PAW, Γ point, dipole correction) then relaxed it for up to 12 steps, towards 0.12 eV/Å. Atoms tagged 0 stayed where the potentials put them, and those tagged 2 moved as one body. The undoped stacks' and crystalline oxides' values were calculated beforehand in the DFT code, with the same PAW files. A threshold shift is the vacuum step of a blank, which is the same stack with a layer of HfO₂, less this stack's.", "check_against_measurements": "This method missed its check: for six elements, differences between mean shifts were 0.32 V off, where 0.25 was allowed and predicting no change gives 0.44. That supports a large change's direction, and not its size. The other quantities are unchecked. No measured shift was compared for Ge. No measured shift was compared for Th.", "limits": "There is no silicon channel, gate metal or fixed charge, and the layer was put at the interface by hand. The potentials have no explicit long-range electrostatics. PET-MAD's energies favour large dipoles more than r²SCAN's do, so it probably exaggerates differences between layers. The slab's free faces can set its gap. The melt's height is fixed by an assumed volume for each oxide, which the added thickness mostly repeats.", "note": "This is one small glass. Its step scatters from glass to glass by 0.6 to 1.2 V, depending on the layer, so only the mean of many is a prediction. A state's shares are as the DFT code divides it among the atoms, and another division would give other shares.", "zero_of_the_shifts": "The blank only adds HfO₂ to HfO₂, which should shift nothing, yet its vacuum step lies 0.26 ± 0.05 V from that of the stack with no layer, for an unknown cause. So the zero of these shifts is unsure by about that much, and those from the blank were mostly more negative than the measured ones. This layer's mean shift is negative from the blank and positive from the stack with no layer, so the calculation doesn't show which way it moves a threshold.", "threshold_shift_of_all_cells_V": {"mean": -0.106, "standard_error": 0.07, "cells": 124, "mean_from_the_stack_with_no_layer": 0.166}, "r2SCAN": {"vacuum_step_hafnia_less_silica_eV": -1.857, "slab_gap_eV": 4.106, "highest_filled_state_shares": {"O": 0.93, "Si": 0.01, "Hf": 0.0, "Ge": 0.01, "Th": 0.04}, "lowest_empty_state_shares": {"O": 0.44, "Si": 0.0, "Hf": 0.52, "Ge": 0.04, "Th": 0.01}, "threshold_shift_V": 0.356, "largest_force_left_eV_per_angstrom": 0.095, "dopants": {"Ge": {"effective_coordination_number": 4.13, "oxygen_bond_angstrom": 1.763, "share_of_its_oxygens_on_Si": 0.52, "share_of_its_oxygens_on_Hf": 0.35}, "Th": {"effective_coordination_number": 6.08, "oxygen_bond_angstrom": 2.338, "share_of_its_oxygens_on_Si": 0.23, "share_of_its_oxygens_on_Hf": 0.62}}, "Si_O_Si_bridges": 41, "oxygens_on_one_Si": 15, "O_O_bonds": 0}, "structure_from_the_learned_potentials": {"cell_angstrom": [10.5, 10.5, 29.0], "elements": "O Si O O O O Si O O O Si O O O Si O O Si O Si O Si O O O Si O Si Si O Si Si O O O O Si O O O O O Si O O O O O Si Si Si Si O O O O O O O O Si O O Si Si Si O O Si O Si O O Hf O Hf Hf Hf Hf O Hf O Hf Hf O O Hf O Hf O Hf O Hf O O Hf O O O Hf O Hf O O O O O O O O O O Hf O O O O O O O O O O O Hf Hf Hf O Hf O O Hf O O O O Hf O Hf O Hf O O O Ge O Ge O Ge O O O Ge O Ge O Th Th O O O O Ge O O O O O", "tags": "010100001001101001000101011101000010001111011110110101011011111010010011112211221221121212112222111112212221122121222111122212211112121112222121111111111111111111111111", "positions_angstrom": [[2.121, 7.28, 5.132], [6.068, 8.662, 9.844], [10.264, 1.556, 7.867], [4.536, 3.291, 13.096], [2.691, 8.242, 7.621], [8.355, 8.876, 6.686], [4.831, 10.38, 6.015], [0.05, 10.174, 5.906], [7.39, 3.104, 15.725], [6.27, 8.581, 8.254], [0.687, 0.964, 6.643], [2.861, 1.778, 11.991], [1.54, 2.534, 9.747], [10.127, 7.461, 5.503], [1.407, 8.036, 11.332], [0.096, 8.623, 7.918], [5.405, 4.219, 6.281], [6.215, 5.602, 9.843], [1.073, 3.748, 7.471], [0.381, 2.865, 8.626], [3.674, 9.359, 5.437], [8.396, 3.711, 10.348], [3.021, 3.514, 5.608], [6.498, 7.146, 10.343], [0.8, 4.905, 5.148], [1.894, 8.883, 16.258], [1.376, 8.164, 14.831], [4.297, 1.657, 12.817], [0.868, 6.426, 5.715], [6.075, 10.172, 14.722], [1.425, 3.586, 5.896], [3.498, 0.993, 8.238], [4.831, 1.484, 5.541], [4.603, 10.494, 7.608], [6.77, 10.054, 10.391], [6.742, 6.724, 6.524], [9.913, 8.779, 6.456], [4.023, 2.496, 7.84], [3.589, 0.678, 9.812], [2.917, 4.267, 11.267], [4.511, 8.769, 10.285], [8.685, 4.374, 11.824], [6.857, 8.356, 6.768], [7.605, 4.85, 9.518], [2.264, 7.06, 12.286], [9.744, 3.589, 9.479], [5.525, 4.58, 10.887], [1.055, 6.288, 7.334], [4.373, 4.473, 12.01], [0.045, 7.917, 13.875], [1.317, 7.613, 8.224], [7.131, 6.281, 15.36], [0.813, 2.128, 5.493], [0.144, 8.428, 12.32], [2.126, 0.716, 7.386], [4.138, 10.295, 12.406], [0.642, 3.074, 12.166], [6.137, 9.443, 5.772], [7.672, 2.242, 10.419], [1.237, 7.348, 9.847], [3.594, 9.954, 10.885], [8.192, 0.546, 12.359], [4.565, 5.856, 12.77], [5.452, 5.758, 6.895], [7.098, 0.932, 11.246], [3.242, 7.932, 6.103], [4.287, 6.706, 6.288], [2.077, 9.462, 11.007], [4.372, 2.923, 6.297], [5.309, 5.519, 8.501], [2.0, 2.925, 11.256], [9.5, 7.882, 17.676], [0.852, 4.703, 20.145], [9.321, 3.993, 16.522], [2.544, 3.432, 21.847], [4.294, 4.846, 22.333], [9.52, 8.624, 19.656], [2.505, 3.359, 19.578], [4.294, 10.094, 22.347], [6.048, 5.958, 22.053], [6.066, 6.009, 19.626], [9.542, 3.429, 21.851], [0.794, 4.844, 22.333], [2.533, 4.257, 16.082], [9.568, 3.852, 14.34], [2.543, 0.706, 22.051], [2.585, 8.636, 19.641], [4.292, 8.72, 23.818], [0.926, 0.669, 18.359], [7.79, 3.471, 23.806], [5.948, 8.998, 19.744], [2.019, 7.788, 17.52], [9.544, 2.178, 23.435], [2.543, 8.68, 21.863], [4.29, 3.474, 23.804], [0.795, 10.092, 22.347], [0.724, 7.409, 19.752], [7.418, 7.484, 19.569], [7.107, 7.802, 15.923], [0.803, 5.947, 18.35], [2.871, 5.782, 14.944], [7.796, 4.844, 22.336], [0.793, 6.278, 23.864], [6.135, 4.607, 18.176], [4.294, 1.035, 23.863], [6.041, 3.434, 21.849], [6.041, 8.682, 21.863], [9.59, 10.351, 18.659], [0.918, 9.85, 20.147], [0.794, 1.034, 23.865], [0.796, 3.473, 23.804], [7.756, 9.95, 20.185], [2.544, 7.425, 23.442], [4.378, 3.271, 16.369], [7.799, 6.278, 23.867], [9.544, 0.701, 22.056], [6.046, 0.707, 22.053], [4.206, 2.175, 19.477], [9.54, 4.874, 18.416], [2.218, 2.257, 17.699], [8.328, 5.612, 16.208], [9.545, 5.956, 22.049], [9.542, 8.678, 21.862], [4.294, 6.28, 23.862], [5.999, 3.087, 19.716], [7.792, 10.092, 22.349], [6.044, 2.182, 23.434], [8.22, 10.317, 16.493], [7.81, 0.768, 18.378], [7.561, 4.682, 20.28], [5.774, 5.473, 15.696], [2.545, 2.183, 23.432], [6.278, 2.139, 17.829], [2.542, 5.959, 22.048], [3.367, 9.614, 15.89], [4.377, 8.117, 13.994], [9.533, 3.352, 19.734], [7.794, 1.033, 23.868], [9.545, 7.425, 23.442], [0.794, 8.72, 23.818], [6.046, 7.427, 23.444], [4.531, 4.668, 20.244], [7.789, 8.718, 23.82], [2.738, 10.236, 18.432], [0.391, 2.659, 13.838], [7.82, 2.131, 19.936], [8.636, 8.605, 16.319], [10.041, 1.278, 14.38], [4.402, 9.824, 14.308], [4.615, 7.436, 19.409], [7.523, 6.029, 13.781], [0.622, 4.922, 16.471], [3.379, 6.77, 13.609], [6.028, 10.162, 18.15], [8.985, 5.207, 13.307], [2.532, 4.874, 18.18], [4.231, 1.049, 17.263], [7.836, 0.935, 14.45], [10.283, 6.311, 13.687], [0.752, 2.207, 19.791], [0.872, 10.075, 16.634], [4.056, 1.129, 14.393], [6.01, 3.9, 16.512], [9.332, 2.337, 17.805], [5.826, 1.492, 12.114], [4.213, 9.805, 20.331], [9.332, 8.666, 14.672], [1.756, 2.97, 14.833]]}, "structure_after_r2SCAN": {"cell_angstrom": [10.5, 10.5, 29.0], "elements": "O Si O O O O Si O O O Si O O O Si O O Si O Si O Si O O O Si O Si Si O Si Si O O O O Si O O O O O Si O O O O O Si Si Si Si O O O O O O O O Si O O Si Si Si O O Si O Si O O Hf O Hf Hf Hf Hf O Hf O Hf Hf O O Hf O Hf O Hf O Hf O O Hf O O O Hf O Hf O O O O O O O O O O Hf O O O O O O O O O O O Hf Hf Hf O Hf O O Hf O O O O Hf O Hf O Hf O O O Ge O Ge O Ge O O O Ge O Ge O Th Th O O O O Ge O O O O O", "tags": "010100001001101001000101011101000010001111011110110101011011111010010011112211221221121212112222111112212221122121222111122212211112121112222121111111111111111111111111", "positions_angstrom": [[2.121, 7.28, 5.132], [6.032, 8.62, 9.831], [10.264, 1.556, 7.867], [4.578, 3.285, 13.027], [2.691, 8.242, 7.621], [8.355, 8.876, 6.686], [4.831, 10.38, 6.015], [0.05, 10.174, 5.906], [7.264, 3.081, 15.477], [6.27, 8.581, 8.254], [0.687, 0.964, 6.643], [2.863, 1.778, 11.974], [1.568, 2.504, 9.694], [10.127, 7.461, 5.503], [1.361, 8.064, 11.252], [0.096, 8.623, 7.918], [5.405, 4.219, 6.281], [6.226, 5.586, 9.821], [1.073, 3.748, 7.471], [0.381, 2.865, 8.626], [3.674, 9.359, 5.437], [8.323, 3.656, 10.228], [3.021, 3.514, 5.608], [6.488, 7.121, 10.345], [0.8, 4.905, 5.148], [1.713, 8.903, 16.041], [1.212, 8.119, 14.669], [4.305, 1.664, 12.779], [0.868, 6.426, 5.715], [6.042, 10.045, 14.517], [1.425, 3.586, 5.896], [3.498, 0.993, 8.238], [4.831, 1.484, 5.541], [4.603, 10.494, 7.608], [6.709, 10.021, 10.357], [6.742, 6.724, 6.524], [9.913, 8.779, 6.456], [4.023, 2.496, 7.84], [3.633, 0.685, 9.811], [2.916, 4.239, 11.217], [4.466, 8.716, 10.245], [8.534, 4.202, 11.749], [6.857, 8.356, 6.768], [7.612, 4.861, 9.423], [2.231, 7.133, 12.222], [9.73, 3.565, 9.466], [5.561, 4.522, 10.838], [1.055, 6.288, 7.334], [4.38, 4.453, 11.93], [-0.082, 7.878, 13.681], [1.317, 7.613, 8.224], [6.992, 6.26, 15.079], [0.813, 2.128, 5.493], [0.066, 8.469, 12.168], [2.126, 0.716, 7.386], [4.085, 10.25, 12.359], [0.59, 3.02, 12.027], [6.137, 9.443, 5.772], [7.541, 2.213, 10.217], [1.224, 7.307, 9.817], [3.566, 9.922, 10.827], [8.255, 0.593, 12.162], [4.53, 5.864, 12.634], [5.452, 5.758, 6.895], [7.083, 0.918, 11.123], [3.242, 7.932, 6.103], [4.287, 6.706, 6.288], [2.035, 9.482, 10.896], [4.372, 2.923, 6.297], [5.309, 5.519, 8.501], [1.998, 2.901, 11.205], [9.348, 7.831, 17.419], [0.621, 4.728, 19.881], [9.169, 3.963, 16.273], [2.327, 3.468, 21.561], [4.077, 4.882, 22.047], [9.28, 8.593, 19.392], [2.309, 3.398, 19.315], [4.077, 10.129, 22.06], [5.831, 5.994, 21.767], [5.877, 6.045, 19.309], [9.326, 3.464, 21.565], [0.577, 4.88, 22.047], [2.358, 4.242, 15.92], [9.498, 3.854, 14.156], [2.326, 0.742, 21.764], [2.344, 8.708, 19.353], [4.076, 8.756, 23.532], [0.656, 0.726, 18.071], [7.573, 3.507, 23.52], [5.724, 9.033, 19.457], [1.846, 7.848, 17.327], [9.328, 2.214, 23.149], [2.326, 8.716, 21.577], [4.073, 3.51, 23.518], [0.578, 10.128, 22.06], [0.492, 7.428, 19.514], [7.246, 7.528, 19.307], [6.935, 7.745, 15.732], [0.572, 5.975, 18.106], [2.753, 5.758, 14.795], [7.579, 4.88, 22.05], [0.576, 6.314, 23.578], [5.979, 4.634, 17.879], [4.077, 1.071, 23.577], [5.824, 3.47, 21.563], [5.824, 8.717, 21.577], [9.375, 10.321, 18.424], [0.711, 9.89, 19.872], [0.578, 1.07, 23.579], [0.58, 3.508, 23.518], [7.514, 9.998, 19.909], [2.327, 7.461, 23.156], [4.211, 3.297, 16.157], [7.582, 6.314, 23.581], [9.327, 0.737, 21.769], [5.829, 0.742, 21.767], [4.013, 2.235, 19.2], [9.323, 4.852, 18.149], [2.005, 2.348, 17.43], [8.212, 5.588, 15.894], [9.328, 5.992, 21.763], [9.325, 8.714, 21.576], [4.077, 6.315, 23.576], [5.817, 3.124, 19.435], [7.576, 10.128, 22.062], [5.827, 2.218, 23.148], [8.075, 10.274, 16.265], [7.611, 0.759, 18.108], [7.35, 4.714, 20.003], [5.654, 5.412, 15.366], [2.328, 2.218, 23.146], [6.099, 2.165, 17.549], [2.326, 5.994, 21.762], [3.18, 9.63, 15.658], [4.357, 8.034, 13.979], [9.349, 3.343, 19.472], [7.577, 1.069, 23.582], [9.328, 7.46, 23.156], [0.577, 8.755, 23.532], [5.829, 7.463, 23.158], [4.35, 4.717, 19.956], [7.572, 8.754, 23.534], [2.493, 10.329, 18.165], [0.289, 2.622, 13.686], [7.63, 2.159, 19.647], [8.463, 8.56, 16.074], [9.914, 1.303, 14.324], [4.357, 9.755, 14.176], [4.445, 7.466, 19.101], [7.435, 6.069, 13.506], [0.452, 4.924, 16.247], [3.34, 6.739, 13.506], [5.812, 10.193, 17.863], [8.887, 5.188, 13.119], [2.337, 4.947, 17.974], [4.017, 1.084, 17.009], [7.702, 0.928, 14.232], [10.206, 6.28, 13.4], [0.573, 2.226, 19.56], [0.664, 10.081, 16.38], [4.105, 1.119, 14.34], [5.863, 3.877, 16.239], [9.236, 2.273, 17.554], [5.857, 1.421, 12.121], [3.999, 9.842, 20.038], [9.164, 8.583, 14.442], [1.688, 2.943, 14.62]]}, "run_times": ["melt and quench of 2 cells with the learned potential PET-MAD, 64 runs (168 atoms): 2,076 to 5,942 s each on 4 vCPUs (AMD EPYC, Intel Xeon).", "r²SCAN relaxation, 127 runs (168 atoms): 163 to 1,431 s each on 16 vCPUs (AMD EPYC, Intel Xeon).", "HSE06 single point, 4 runs (168 atoms): 518 to 877 s each on 16 vCPUs (AMD EPYC, Intel Xeon)."]}